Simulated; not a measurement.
{"formula": "MgMn2S4", "space_group": "Imma", "property": "a calculation that gave no result", "of": {"calculation": "magnetocrystalline anisotropy", "settings": {"functional": "r2SCAN", "self-consistent": false}}, "method": {"name": "magnetocrystalline anisotropy, for the crystal as relaxed in r²SCAN", "program": "dft"}, "notes": ["The remaining notes are on the crystal's structure and ground state.", "r²SCAN can choose the wrong magnetic order, or give one to a crystal that really has none."], "caution": "The crystal's structure or ground state is in some doubt; see the notes after the results.", "structure": {"cell": {"a": 7.069, "b": 7.352, "c": 10.174}, "sites": [["Mg", "4a", 0, 0, 0], ["Mn", "4b", 0, 0, 0.5], ["Mn", "4c", 0.25, 0.25, 0.25], ["S", "8h", 0, 0.0316, 0.2507], ["S", "8i", 0.2489, 0.25, 0.4839]], "relaxed_in": "r²SCAN", "starting_structure": "a calculated one from the Materials Project"}, "ground_state": {"method": "r²SCAN", "program": "dft", "energy_above_hull_meV_per_atom": 42, "magnetic_order": "antiferromagnetic"}, "notes_on_the_results": {"notes": ["The anisotropy is not settled, since the spins' response to spin–orbit coupling comes out unstable. An unstable response may be the method's fault, or the calculated collinear order may be no minimum.", "The remaining notes are on the crystal's structure and ground state.", "The crystal's relaxation began in space group C2/m with 14 atoms in the primitive cell, and ended within 0.03 Å of the higher symmetry of space group Imma.", "Learned potentials relaxed some other structures of this formula and put them higher, and DFT didn't calculate them, so one may still be lower.", "In its magnetic order, a distortion shifts atoms by up to 0.05 Å, which is averaged out in the structure that is given.", "Calculated moments can open a gap as narrow as this crystal's in one that is really a metal, as r²SCAN's do in TaSe₂, though a real gap may also be wider."]}, "run_times": {"this_calculation": ["r²SCAN single point with force-theorem magnetic anisotropy, stopped by an error, 3 runs (28 atoms, 36 k-points, spin-polarised): 2.6 to 7.9 min each on 16 vCPUs (Intel Xeon), summing to 16 min."]}}